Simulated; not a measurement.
{"material": "amorphous Ca₀.₇Ti₀.₃O₁.₃ on GaN", "family": "amorphous insulators on GaN and silicon carbide", "design": {"channel": "GaN", "host": "Ca", "guest": "Ti", "share": 0.3, "nitrogen": 0}, "what": "band alignment of amorphous Ca₀.₇Ti₀.₃O₁.₃ on GaN(0001)", "method": "The line-up is the mean of 10 stacks in r²SCAN, and the insulator's edges are the median of 6 vibrating cells in dielectric-dependent PBE0. All were quenched with the learned potential PET-MAD. The channel's edges are HSE06's, with spin–orbit coupling. The code is our DFT code, but for the channel's lattice and spin–orbit shift and the permittivity, which are VASP's. The interfaces are abrupt, with no interlayer. A stack has a gap if r²SCAN gives it over 0.3 eV at its one k-point. The others are averaged in, and the barriers are unsound if they are the majority. The optical permittivity is from r²SCAN in VASP.", "check_against_measurements": {"summary": "Barriers for holes were compared with 18 photoemission values from three groups, mostly of simple oxides on GaN. A change of insulator within one group's values was 0.63 eV off, against 1.03 eV for predicting no change, but among the metal oxides alone it was hardly better than predicting no change. Barriers for electrons failed the same check (1.6 eV off, no better than no change), and oxynitrides, the interface's own dipole and the other properties are unchecked.", "properties": {"barrier for holes": {"bar": "missed, with an error in a change of 0.63 eV, where 0.5 was allowed and predicting no change gives 1.03", "least_change_taken_as_resolved": "0.65 eV"}}, "failed": {"barrier for electrons": "an error in a change of 1.63 eV, against a bar of 0.50 and 1.60 for predicting no change"}}, "known_limit": "Against 12 measured cases on GaN and SiC, ten of this method's conduction edges were within about 0.8 eV, as often high as low. MgO's was about 3 eV too low, and that of an oxide of Al and Ti 1.5 eV too high. So a change in the barrier for electrons between insulators was no better than predicting none.", "caveats": ["By our own rule, a cell is partly crystallised if its cations' strongest Bragg peak is over half a perfect crystal's. Glassy ones have 0.15 to 0.4 of it, and some lie between.", "The hybrid's gaps of these glasses can miss those of real films by about 2 eV either way. Silica's is 9.9 eV against a measured 8.9 (Afanas'ev and Stesmans, 2000), and MgO's barriers on GaN are 2.3 eV for holes and 0.1 for electrons, against a measured 1.2 and 2.8 (Supardan and colleagues, 2019)."], "percent_of_stacks_with_a_gap": 100.0, "channel_gap_ev": 3.154, "values": {"electron_barrier_ev": 1.61, "hole_barrier_ev": 0.998, "insulator_gap_ev": 5.762, "density_g_cm3": 2.916, "optical_permittivity": 3.285}, "standard_errors_of_sampling": {"electron_barrier_ev": 0.153, "hole_barrier_ev": 0.17, "insulator_gap_ev": 0.109, "density_g_cm3": 0.011, "optical_permittivity": 0.015}, "partly_crystallised_but_counted_with_the_rest": {"stacks": "0 of 10", "cells_of_the_glass": "0 of 6"}, "definitions": "The barrier for holes is the channel's valence edge less the insulator's, and that for electrons is the insulator's conduction edge less the channel's. By our own rule, the glass's valence edge passes over one filled level for every 20 anions, which in oxides usually puts it 0.2 to 0.7 eV under the highest, and with nitrogen can put it further. Its conduction edge passes over up to as many empty levels that are spread over fewer than ten atoms.", "run_times": ["r²SCAN and HSE06 on the channel's crystal in our DFT code (4 atoms): 11 s on 16 vCPUs (Intel Xeon).", "melt, quench and vibrations of the glass with PET-MAD, 6 runs (108 atoms): 2,183 to 3,921 s each on 4 vCPUs (AMD EPYC).", "r²SCAN relaxation of the glass in our DFT code, 6 runs (108 atoms): 169 to 1,045 s each on 16 vCPUs (Intel Xeon).", "levels of the glass in our DFT code, once with HSE06 and twice with dielectric-dependent PBE0, 6 runs (108 atoms): 362 to 1,057 s each on 16 vCPUs (AMD EPYC, Intel Xeon).", "melt and quench of the insulator on the channel with PET-MAD, 10 runs (292 atoms): 679 to 2,057 s each on 16 vCPUs (AMD EPYC, Intel Xeon).", "r²SCAN relaxation of the stack in our DFT code, 10 runs (382 atoms): 493 to 1,158 s each on 16 vCPUs (AMD EPYC, Intel Xeon)."]}